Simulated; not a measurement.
{"formula": "KRaAmWO6", "space_group": "F-43m", "property": "relaxed structure and formation energy", "method": {"name": "r²SCAN", "program": "dft", "known_error": "On compounds of Pa to Cm in our tests, with or without rVV10, it missed over 50 measured formation enthalpies by 0.07 to 0.08 eV per atom and 147 volumes by 2.2% on average."}, "notes": ["DFT took every step of the relaxation. No distortion of lower symmetry was looked for, except any that an order of spins or orbitals brings, so the crystal may be unstable against one.", "The values with spin–orbit coupling rest on a further run, with no atom moved and the spins started along c. All the others leave it out. With Pa to Cm we haven't tested the coupling's effect on the formation energy against measurement, and it can differ much between functionals and between programs.", "The hull is built from a list of measured and predicted phases of these elements, in the same method. Most of those were relaxed by a learned potential and then loosely by DFT, which in a few left the potential's cell as it was.", "In our tests the cohesive energies of 22 transition metals missed by 0.4 eV per atom on average, and a compound carries its elements' errors in proportion.", "In our tests the cohesive energies of Th to Cm missed by up to 1 eV per atom.", "The density takes Am's mass number as 243.", "Nearly all the compounds of Am and Ra from which the hull is built are copies of like elements' compounds, so a missing competing phase is likelier than usual.", "A partly filled 5f shell has several states in r²SCAN, and a calculation can end in one that is up to 0.1 eV per atom above the lowest, with another gap and another ranking of the magnetic orders. In our tests against measurement, r²SCAN bound trivalent americium too weakly, by about 0.8 eV for each Am atom, and tetravalent by 0.4. So it can make americium divalent where it really isn't.", "The moments on americium are the spins alone, without the orbital moment. In trivalent americium, the usual kind, the orbital moment cancels the spin, so americium may really have no moment.", "Radium and americium have no stable isotopes, so this crystal is radioactive.", "r²SCAN can choose the wrong magnetic order, or give one to a crystal that really has none."], "caution": "Some of these results are doubtful; see the notes after them.", "values": {"formation_energy_eV_per_atom": -2.759, "energy_above_hull_meV_per_atom": 19, "cohesive_energy_eV_per_atom": 5.72, "band_gap_eV": 0.29, "gap_is_direct": false, "least_direct_gap_eV": 0.35, "density_g_per_cm3": 8.48, "volume_Å3_per_atom": 15.43, "magnetic_order": "ferromagnetic", "kind_of_order_is_decided_in_this_method": false, "net_moment_μB_per_formula_unit": 6.0, "formation_energy_with_spin_orbit_eV_per_atom": -2.774, "band_gap_with_spin_orbit_eV": 0.26, "dimensions_of_bonding": 3, "is_polar": false, "nearest_neighbours_Å": {"W–O": 1.93, "Am–O": 2.33, "K–O": 3.02, "Ra–O": 3.02}, "neighbours": {"K": "12 O at 3.02 Å [KO₁₂ cuboctahedron]", "Ra": "12 O at 3.02 Å [RaO₁₂ cuboctahedron]", "Am": "6 O at 2.33 Å [AmO₆ octahedron]", "W": "6 O at 1.93 Å [WO₆ octahedron]", "O": "1 W at 1.93 Å, 1 Am at 2.33 Å, 2 Ra at 3.02 Å and 2 K at 3.02 Å"}, "shortest_distances_of_other_pairs_Å": {"K–Am": 3.69, "K–W": 3.69, "Ra–Am": 3.69, "Ra–W": 3.69}, "lowest_mixture_of_other_formulas": [{"formula": "Ra2WO5", "space_group": "Pnma", "share_of_atoms": 0.4, "formation_energy_eV_per_atom": -2.86, "structure_is_by_analogy": true}, {"formula": "K2WO4", "space_group": "C2/m", "share_of_atoms": 0.35, "formation_energy_eV_per_atom": -2.372, "structure_is_from": "the Materials Project"}, {"formula": "Am2O3", "space_group": "Ia-3", "share_of_atoms": 0.25, "formation_energy_eV_per_atom": -3.215}], "energy_above_that_mixture_meV_per_atom": 19}, "structure": {"cell": {"a": 8.514}, "sites": [["K", "4a", 0, 0, 0], ["Ra", "4b", 0.5, 0.5, 0.5], ["Am", "4c", 0.25, 0.25, 0.25], ["W", "4d", 0.75, 0.75, 0.75], ["O", "24g", 0.5231, 0.25, 0.25]], "relaxed_in": "r²SCAN", "before_relaxation": {"source": "a guess, made by putting other elements into another crystal's structure, with its cell estimated from like compounds, by learned potentials and a fit to DFT's volumes", "space_group": "F-43m", "cell": {"a": 8.541}, "sites": [["K", "4a", 0, 0, 0], ["Ra", "4b", 0.5, 0.5, 0.5], ["Am", "4c", 0.25, 0.25, 0.25], ["W", "4d", 0.75, 0.75, 0.75], ["O", "24g", 0.5223, 0.25, 0.25]]}}, "notes_on_the_results": {"notes": ["The lowest orders that were compared lie within 1 meV per magnetic atom of each other, so in this method the crystal would order only below about 10 K, if at all, unless other pairs of spins couple more strongly.", "Through its 12 O, Ra shares faces with 4 Am and 4 W, and corners with 12 Ra. Through its 6 O, Am shares faces with 4 Ra, and corners with 6 W. Through its 6 O, W shares faces with 4 Ra, and corners with 6 Am. That count leaves out K.", "The formation energy is relative to bcc K, bcc Ra, distorted double hcp Am (antiferromagnetic in r²SCAN, unlike the real metal), bcc W and O₂ molecules.", "Another structure of this formula, one built by analogy with a form of KBaNdWO₆, in space group P4_2/mmc, lies 1 meV per atom below the crystal, which counts as a tie, and has nearly the same volume.", "The relaxed crystal is itself among the listed phases, one built by analogy with a form of KBaNdWO₆.", "The magnetic order is undecided, since the lowest states are too close to rank with confidence.", "A distortion to a lower symmetry strains the crystal by up to 1.3% and shifts atoms by up to 0.03 Å, which is averaged out in the structure that is given. Before that averaging, Am has 6 O (2 at 2.26 and 4 at 2.36 Å).", "The band gap is indirect, from X to L. Both edges of the gap belong to the majority spin. The least direct gap within one spin lies at a point near k = (0.54, 0, 0). r²SCAN puts the filled 5f levels of americium too high and the empty ones too low, so the real gap may be much wider than r²SCAN's, as it was by 1.5 to 2 eV in our tests of three dioxides. Here k is in the reciprocal axes of the conventional cell.", "Spin–orbit coupling changes the gap by at most a third, and on average narrows the direct gaps by under a third of the least one, so the bands are taken not to be inverted by it."]}, "run_times": {"relaxation_and_ground_state": ["r²SCAN single point, 13 runs (spin-polarised): from 20 s (10 atoms, 5×5×5 k-mesh, light settings) to 4.9 min (20 atoms, 108 k-points, light settings) on 4 vCPUs (Intel Xeon), summing to 16 min.", "r²SCAN single point, 3 runs (20 atoms, spin-polarised): from 27 s (108 k-points, light settings) to 49 s (96 k-points, light settings) on 16 vCPUs (Intel Xeon), summing to 1.9 min.", "r²SCAN relaxation, 3 runs (spin-polarised): from 40 s (10 atoms, 6×6×6 k-mesh, 5 steps) to 1.7 min (20 atoms, 108 k-points, 6 steps) on 16 vCPUs (Intel Xeon), summing to 3.1 min.", "r²SCAN single point with band energies (10 atoms, 6×6×6 k-mesh, bands at 94 k-points, spin-polarised): 36 s on 16 vCPUs (Intel Xeon).", "r²SCAN single point with band energies, 6 runs (10 atoms, spin-polarised): from 51 s (75 k-points, bands at 12 k-points) to 1.7 min (6×6×6 k-mesh, bands at 32 k-points) on 4 vCPUs (Intel Xeon), summing to 7.7 min.", "r²SCAN+SOC single point with band energies (10 atoms, 75 k-points, bands at 12 k-points): 4.6 min on 4 vCPUs (Intel Xeon).", "r²SCAN+SOC single point with band energies (10 atoms, 75 k-points, with a search for the band edges over many further k-points): 4.6 min on 16 vCPUs (Intel Xeon).", "Together these used 4.6 vCPU-hours."]}}